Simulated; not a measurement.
{"formula": "MgTiPt2Bi2", "space_group": "I-42d", "property": "optical response and colour of a metal", "method": {"name": "r²SCAN", "program": "dft", "known_error": "In our tests on 21 metals, its reflectance near 633 nm missed the measured one by 4 percentage points in the median, but by 19 to 28 in copper, TiN and AuAl₂, and in an earlier test by 38 in VN."}, "notes": ["The spectrum is that of independent particles, without local fields or spin–orbit coupling. The free electrons' damping isn't calculated, but taken as 0.1 eV. The transitions between bands are smeared by 0.1 eV, and their lifetimes, which would smooth peaks and dips, are left out.", "A reflectance is a flat surface's at normal incidence, and the colour is that of its mirror reflection in daylight. They and ε are means over polarisations. The film is free-standing and has that mean ε, and the sunlight is AM1.5G. The sphere is far smaller than the wavelength, and a value for a range is a mean over photon energy."], "caution": "Some of these results are doubtful; see the notes after them.", "structure": {"cell": {"a": 6.382, "c": 12.836}, "sites": [["Mg", "4a", 0, 0, 0], ["Ti", "4b", 0, 0, 0.5], ["Pt", "8d", 0.2745, 0.25, 0.125], ["Bi", "8c", 0, 0, 0.2423]], "relaxed_in": "r²SCAN", "starting_structure": "a calculated one from the Open Quantum Materials Database"}, "values": {"unscreened_plasma_energy_of_free_electrons_eV": null, "polarisation_of_plasmon_and_onset": "none, as they are those of the mean ε", "lowest_plasmon_eV": null, "interband_onset_eV": null, "reflectance_percent": {"450 nm": 55, "550 nm": 49, "633 nm": 49, "650 nm": 49}, "permittivity_at_633_nm": {"ε1": 13, "ε2": 20}, "interband_ε2": {"0.5 eV": 16, "0.75 eV": 15, "1 eV": 15, "1.25 eV": 19, "1.5 eV": 20, "2 eV": 20, "3 eV": 16, "5 eV": 10}, "colour_CIELAB": {"L*": 76, "a*": 1, "b*": -5, "C*": 5}, "sunlight_absorbed_by_an_opaque_piece_percent": 50, "daylight_through_a_10_nm_film_percent": 20, "width_of_hyperbolic_range_eV": 0.0, "absorption_of_a_small_sphere_in_water_um2_per_um3": {"400 to 700 nm": 10, "700 to 1350 nm": 2.9}, "mean_interband_ε2_from_800_to_2500_nm": 17}, "ground_state": {"method": "r²SCAN", "program": "dft", "energy_above_hull_meV_per_atom": 4, "magnetic_order": "none"}, "notes_on_the_results": {"notes": ["In this method it is a semimetal, whose few free carriers depend on how the Fermi level is smeared. Their plasma energy comes out about 0.3 eV, which is too rough to count as a value, and the plasmon gets none either.", "Up to 8 eV, the mean ε₂ of the transitions between bands has a local peak of 25 at 2.6 eV. It is already over 1 at 0.3 eV, the lowest energy that is looked at, so no onset is given.", "The absorption of a small sphere of it in water has no strong, clear peak between 0.5 and 5 eV, but rises to 46 μm² per μm³ by 5 eV. The sphere's plasmon needs ε₁ near −3.5 and a small ε₂.", "From 4.70 eV to 5.28 eV, ε₁ is negative for one polarisation and positive for another, and that is the widest of several such stretches. But to count as hyperbolic it has to be larger in size than ε₂ in both, and no such range is 0.05 eV wide. Within that stretch it comes nearest at 4.80 eV, where ε is −0.39 + 11i across c and 0.35 + 10i along c.", "The remaining notes are on the crystal's structure and ground state.", "The ground state's bands, in r²SCAN, touch or overlap only slightly, and that functional can close a real gap."]}, "run_times": {"this_property": ["r²SCAN single point with independent-particle optics (12 atoms, 147 k-points, 192 bands, k·p interpolation between the k-points): 88 s on 4 vCPUs (AMD EPYC)."]}}